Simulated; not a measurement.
{"formula": "PmF3", "space_group": "I4/mmm", "property": "effective masses", "method": {"name": "r²SCAN without spin–orbit coupling or phonons, as the bare bands' conductivity masses, averaged over each edge's carriers at 300 K", "program": "Our DFT code and BoltzTraP2 26.3.1"}, "notes": ["A carrier's mass is the harmonic mean over directions.", "The distance to the next band is the least at one k-point, among the states within 0.1 eV of the edge.", "Real 4f levels, which are left out, can lie within the gap, and then take the place of a band edge.", "Coordinates of k are in the reciprocal axes of the conventional cell.", "The remaining notes are on the crystal's structure and ground state.", "Pm is calculated as trivalent, with its 4f electrons held in the core, so their moment and levels are left out. Its PAW file is pslibrary's, regenerated with an added f projector that was set by agreement with VASP.", "The gap in r²SCAN is usually too narrow, but the 4f levels that are left out, above all Pr's and Tb's, can really lie inside a wide gap, and make the real one narrower still."], "caution": "Some of these results are doubtful; see the notes after them.", "values": {"electron_mass_mₑ": 0.56, "electron_masses_by_direction_mₑ": {"in the ab plane": 0.6, "along c": 0.49}, "electron_density_of_states_mass_mₑ": 0.55, "effective_density_of_conduction_states_at_300_K_per_cm3": 1e+19, "conduction_bottom_at": "zone-boundary point k = (0, 0, 1)", "distance_to_the_next_conduction_band_eV": 0.96, "hole_mass_mₑ": 8.2, "hole_masses_by_direction_mₑ": {"in the ab plane": 7.7, "along c": 9.3}, "hole_density_of_states_mass_mₑ": 11, "effective_density_of_valence_states_at_300_K_per_cm3": 9e+20, "valence_top_at": "zone-boundary point k = (0.5, 0.5, 0)", "distance_to_the_next_valence_band_eV": 0.32}, "structure": {"cell": {"a": 3.724, "c": 6.511}, "sites": [["Pm", "2a", 0, 0, 0], ["F", "2b", 0, 0, 0.5], ["F", "4d", 0, 0.5, 0.25]], "relaxed_in": "r²SCAN", "starting_structure": "a calculated one from the Materials Project"}, "ground_state": {"method": "r²SCAN", "program": "our DFT code", "energy_above_hull_meV_per_atom": 186, "magnetic_order_without_4f_moments": "none"}, "notes_on_the_results": {"notes": ["The remaining notes are on the crystal's structure and ground state.", "The crystal lies 186 meV per atom above another structure of this formula, one built by analogy with a form of SmF₃, in space group Pnma."], "on_the_method": {"known_error": "We have no test on bands as narrow as its holes', whose masses depend strongly on the functional, and whose real carriers often hop as small polarons."}}, "run_times": {"this_property": ["Our DFT code, r²SCAN single point with band energies, 6 runs (4 atoms, 200 k-points): from 5 s (bands at 3 k-points) to 12 s (bands at 320 k-points) on 4 vCPUs (Intel Xeon), summing to 51 s.", "BoltzTraP2, band interpolation and Boltzmann transport (4 atoms, 4 bands, 439 irreducible k-points): 30 s on 4 vCPUs (AMD EPYC).", "Together these used 5.4 vCPU-minutes."]}}